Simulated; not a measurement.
{"formula": "RhBO3", "space_group": "R-3c", "property": "surface energy and band edges", "of": {"face": "(0 0 0 1)", "termination": "half a plane of Rh, with BO3 at 1.20 Å beneath it as cut"}, "method": {"name": "r²SCAN on a slab, with HSE06 for the band edges that are marked so", "program": "dft", "known_error": "In our tests on ten faces, ionisation energies were on average 0.4 eV off in HSE06 and 0.8 in r²SCAN, and up to 1.1 and 1.7 too low (MgO), and seven faces' affinities 0.3 and 0.4 eV off on average, and up to 0.9 and 1.2; the surface energy is untested."}, "notes": ["The band edges are the crystal's own, and leave out the face's states in the gap.", "The cut leaves half of one plane on each side, and a face that ends in a whole plane can have very different values.", "The cut breaks 16.0 Rh–O (2.04 Å) bonds per nm², for the two new faces together.", "The slab is bare and stoichiometric. A learned potential (PET-OMat) chose its cut and starting positions, from which r²SCAN relaxed it, with its middle held. A reconstruction may have been missed.", "The remaining notes are on the crystal's structure and ground state.", "In our tests on compounds of Rh, Ir, Pd, Pt or Au with oxygen or a halogen, the gap in r²SCAN was typically 30 to 50% narrower than HSE06's, which may itself be too wide."], "caution": "Some of these results are doubtful; see the notes after them.", "values": {"surface_energy_J_per_m2": 1.98, "ionisation_energy_eV": 5.83, "electron_affinity_eV": 4.24, "ionisation_energy_hse06_eV": 6.42, "electron_affinity_hse06_eV": 3.28, "gap_at_face_eV": 0.29, "filled_surface_states_above_valence_top_eV": 0.2, "empty_surface_states_below_conduction_bottom_eV": 1.1, "tensile_surface_stress_averaged_over_directions_N_per_m": -2.3, "outer_atoms_move_out_from_slab_middle_A": {"Rh": -0.54}}, "structure": {"cell": {"a": 4.651, "c": 14.433}, "sites": [["Rh", "6b", 0, 0, 0], ["B", "6a", 0, 0, 0.25], ["O", "18e", 0.295, 0, 0.25]], "relaxed_in": "r²SCAN", "starting_structure": "a calculated one from the Materials Cloud three-dimensional crystals database, as copied in the data set Massive Atomic Diversity", "slab": {"atoms": 100, "thickness_A": 24.1, "surface_cell": {"a": 4.65, "b": 8.06, "gamma": 90.0}}}, "ground_state": {"method": "r²SCAN", "program": "dft", "energy_above_hull_meV_per_atom": 0, "magnetic_order": "none"}, "notes_on_the_results": {"notes": ["HSE06 changes the step in potential across the face by 0.5 eV, far more than usual, so its band edges are less sure."]}, "run_times": {"this_property": ["The learned potential PET-OMat, first guess at the structure, which DFT may not use (10 atoms): 10 s on 4 vCPUs (AMD EPYC).", "The learned potential PET-OMat, screening and relaxations of candidate slabs, 3 runs (at most 128 atoms): from 73 s (1 face) to 11 min (13 faces) on 16 vCPUs, summing to 14 min.", "r²SCAN relaxation in a fixed cell (40 atoms, 12 k-points, cell with vacuum, 6 steps): 39 s on 4 vCPUs (Intel Xeon 6975P-C).", "r²SCAN single point, 2 runs: 13 s (10 atoms, 364 k-points) and 71 s (40 atoms, 28 k-points, cell with vacuum) on 4 vCPUs (Intel Xeon Platinum 8488C).", "r²SCAN relaxation in a fixed cell, 6 runs (cell with vacuum): from 23 s (60 atoms, 20 k-points, 4 steps) to 3.9 min (100 atoms, 35 k-points, 6 steps) on 16 vCPUs (AMD EPYC), summing to 8.4 min.", "r²SCAN single point, 14 runs: from 9 s (20 atoms, 196 k-points) to 5.5 min (100 atoms, 70 k-points, cell with vacuum) on 16 vCPUs (AMD EPYC), summing to 20 min.", "r²SCAN single point, 3 runs: from 10 s (10 atoms, 140 k-points) to 23 s (40 atoms, 12 k-points, cell with vacuum) on 4 vCPUs (AMD EPYC), summing to 51 s.", "r²SCAN single point with band energies, 3 runs (cell with vacuum): from 36 s (60 atoms, 28 k-points, bands at 22 k-points) to 6.1 min (100 atoms, 70 k-points, bands at 29 k-points) on 16 vCPUs (AMD EPYC), summing to 8.4 min.", "r²SCAN single point with band energies, 2 runs (10 atoms, bands at 1 k-point): 4 s (100 k-points) and 6 s (108 k-points) on 4 vCPUs (AMD EPYC).", "HSE06 single point with band energies (10 atoms, 100 k-points, bands at 2 k-points): 13 s on 16 vCPUs (AMD EPYC).", "HSE06 single point, 3 runs (cell with vacuum): from 55 s (40 atoms, 12 k-points) to 2.8 min (60 atoms, 12 k-points) on 16 vCPUs (AMD EPYC), summing to 5.3 min.", "Together these used 15 vCPU-hours.", "These runs were for 4 cuts of its faces together."]}}